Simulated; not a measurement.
{"formula": "Ca3SiAs4", "space_group": "Pnma", "property": "effective masses", "method": {"name": "r²SCAN without spin–orbit coupling or phonons, as the bare bands' conductivity masses, averaged over each edge's carriers at 300 K", "program": "The DFT code and BoltzTraP2 26.3.1", "known_error": "In our tests against HSE06 with spin–orbit coupling, r²SCAN's mean masses were 8% off for the electrons of 12 semiconductors and 13% off for the holes of nine, which were mostly too light."}, "notes": ["A carrier's mass is the harmonic mean over directions.", "The distance to the next band is the least at one k-point, among the states within 0.1 eV of the edge.", "Coordinates of k are in the reciprocal axes of the conventional cell.", "The remaining notes are on the crystal's structure and ground state.", "The gap in r²SCAN is typically 20 to 30% too narrow, by our tests."], "caution": "Some of these results are doubtful; see the notes after them.", "structure": {"cell": {"a": 8.023, "b": 10.215, "c": 9.441}, "sites": [["Ca", "4c", 0.1563, 0.25, 0.0838], ["Ca", "8d", 0.0435, 0.5519, 0.3092], ["Si", "4c", 0.2618, 0.25, 0.5445], ["As", "4c", 0.0314, 0.25, 0.3921], ["As", "4c", 0.1967, 0.25, 0.7789], ["As", "8d", 0.1386, 0.5445, 0.9581]], "relaxed_in": "r²SCAN", "starting_structure": "a calculated one from the Alexandria database"}, "values": {"electron_mass_mₑ": 1.5, "electron_masses_by_direction_mₑ": {"along a": 1.1, "along b": 1.5, "along c": 2.8}, "electron_density_of_states_mass_mₑ": 1.8, "effective_density_of_conduction_states_at_300_K_per_cm3": 6e+19, "conduction_bottom_at": "Γ", "distance_to_the_next_conduction_band_eV": 0.05, "hole_mass_mₑ": 0.48, "hole_masses_by_direction_mₑ": {"along b": 0.21, "along c": 0.85, "along a": 3.1}, "hole_density_of_states_mass_mₑ": 1.3, "effective_density_of_valence_states_at_300_K_per_cm3": 3.8e+19, "valence_top_at": "near k = (0.34, 0, 0)", "distance_to_the_next_valence_band_eV": 0.0}, "ground_state": {"method": "r²SCAN", "program": "dft", "energy_above_hull_meV_per_atom": 90, "magnetic_order": "none"}, "notes_on_the_results": {"notes": ["HSE06 puts the conduction bottom near k = (0.33, 0, 0), so the electrons' masses may differ from these."]}, "run_times": {"this_property": ["r²SCAN single point with band energies, 6 runs (32 atoms, 3×3×3 k-mesh): from 14 s (bands at 20 k-points) to 2.1 min (bands at 320 k-points) on 16 vCPUs, summing to 8.6 min.", "r²SCAN single point with band energies (32 atoms, 3×3×3 k-mesh, bands at 1 k-point): 50 s on 4 vCPUs (Intel Xeon).", "BoltzTraP2, band interpolation and Boltzmann transport (32 atoms, 12 bands, 619 irreducible k-points): 9 s on 4 vCPUs (AMD EPYC).", "Together these used 2.4 vCPU-hours."]}}